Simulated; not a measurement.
{"step": "cyclo[CH2CH2CH2CH2CH2CH2]* → cyclo[CH2CH2CH2CH2CH2CH]* + H*", "face": "Co(0001)", "about": "Part of a network of reactions for the thermal atomic layer deposition of Co on itself. The slab was cut from the crystal at rev-vdW-DF2's lattice (a = 2.478, c = 4.003 Å), and is 6.0 Å thick, with its lowest 50% of atoms held. It's a magnet in rev-vdW-DF2, with up to 1.7 μB on an atom, and the learned potentials that proposed its structures take no spin. In rev-vdW-DF2's tests of this slab with Cl, CO and an adatom, a finer k-mesh than the energies' moved an energy of adsorption by up to 0.02 eV (1.2%), a wider cell (where the site was the same) by 0.01 eV (0.7%), and more held layers by 0.02 eV (0.9%), where the percentages are of those energies' mean size. r²SCAN+rVV10 makes the clean slab a stronger magnet than rev-vdW-DF2 does (1.80 μB an atom against 1.67), and can stand apart on it: counted from CH₄ and H₂, it puts a C atom 0.67 eV higher, against at most 0.13 on the pure metals without spin.", "method": "Plane-wave PAW DFT in our DFT code. rev-vdW-DF2 made the structures and vibrations, from starts that learned potentials proposed, and r²SCAN+rVV10, optB88-vdW and RPBE are single points on those structures. optB88-vdW is close kin to rev-vdW-DF2, so their agreement shows little, and RPBE has no dispersion, so it binds large fragments too weakly. A star marks what is adsorbed. Each fragment is alone in its cell on a clean face, where a film that grows is crowded and rough. Energies are electronic, with no zero-point energy unless they say so. The slab is Co64, with its lowest 32 atoms held, in a cell of 0.85 nm² by 25 Å, with a dipole correction. Its k-mesh is 2×2 shifted for structures and 3×3 shifted for energies, which are extrapolated from a Gaussian smearing of 0.2 eV. Each energy had a search for lower electronic states. rev-vdW-DF2's also tested for a magnet, and the other methods have spin only where it found one. Wavenumbers are with the slab held still, so by the reduced mass the stretch of a bond to one of its atoms is too low, by up to about half where that atom is much the lighter. Reactants and products are each at their lowest found, and apart, from runs that aren't among those timed here. Free molecules and solids were relaxed in rev-vdW-DF2 too, in cells and meshes of their own, and each method has one cutoff for them and the slab. Atoms count as bonded within 1.22 times the sum of their covalent radii plus 0.1 Å, and hollows of different stacking aren't told apart.", "search": "The learned potential PET-MAD began 18 scans and 40 guesses with the bonds half made, and refined the lowest, which it also tried at 24 other places. Another learned potential climbed from 32 copies of the lowest tops. DFT tried 3 of the lowest paths, and a lower one may exist. Moves between sites and conformers are taken to be faster than the step. One calculator jumped between all these structures, which is the likely cause of any warning on its trajectory's energy.", "known_errors": ["Against 15 barriers of small molecules on Ru, Rh, Ir and NiAl, derived from measurements (three are those of functionals that match molecular beams, one of them RPBE), the mean absolute error was 0.41 eV (46% of the mean size) in rev-vdW-DF2, 0.50 (55%) in r²SCAN+rVV10, 0.35 (39%) in optB88-vdW and 0.16 (18%) in RPBE. On average rev-vdW-DF2 put the 7 from the gas 0.56 eV (77%) too low, the 5 splittings on the surface 0.29 eV (31%) too low and the 3 recombinations 0.28 eV (22%) too high. In rev-vdW-DF2, 29 differences between them of over 0.2 eV (0.87 on average) were 58% off, and 86% had the right sign. So rev-vdW-DF2 missed our pass mark (0.2 eV and 25%, with differences under 50% off and 85% right in sign). RPBE met it. Trends between faces are barely tested. No measured case had a halogen, a precursor or a large ligand, or was on Mo or a silicide.", "A random 162 steps were searched again on PET-MAD alone, about three times as hard and from another seed. In rev-vdW-DF2 its top was over 0.1 eV lower (about 14% of a typical barrier) in 24, and that much higher in 11. Only 10 of the lower ones were converged saddles that lead to the products, and those were at most 0.5 eV lower.", "As a test of the program alone, VASP made r²SCAN+rVV10 single points on the same structures for 1099 steps of smaller fragments without spin. Its barriers differed from our DFT code's by a mean 0.004 eV (0.6% of their mean size), and by at most 0.03."], "outcome": "The top is a saddle that was converged on DFT's forces, with a negative curvature along its mode. DFT relaxations from its two sides gave the structures before and after it. Those could stop at 0.05 eV/Å, so either may be a shelf and no true minimum.", "top_above_the_reactants_eV": {"rev-vdW-DF2": 0.83, "r²SCAN+rVV10": 0.91, "optB88-vdW": 0.94, "RPBE": 1.18, "range": "0.35 eV, 36% of their mean size (0.11 eV without RPBE)"}, "top_above_the_free_molecule_eV": {"rev-vdW-DF2": 0.25, "r²SCAN+rVV10": 0.22, "optB88-vdW": 0.24, "RPBE": 1.57, "range": "1.35 eV, 237% of their mean size (0.03 eV without RPBE)", "signs": "agree"}, "reaction_energy_eV": {"rev-vdW-DF2": 0.25, "r²SCAN+rVV10": 0.17, "optB88-vdW": 0.39, "RPBE": 0.76, "range": "0.59 eV, 150% of their mean size (0.22 eV without RPBE)", "signs": "agree"}, "rates": {"about": "By transition-state theory, at kT/h over the highest in free energy of the top and the two sides, with no tunnelling, diffusion or count of equivalent paths. Where two fragments meet, a constant is per site, and is to be multiplied by both coverages. The adsorbate's atoms vibrate harmonically on a rigid slab, with imaginary modes and those under 50 cm⁻¹ raised to that, which understates the entropy of what is loosely bound.", "°C": [200, 300, 400], "forward": {"rev-vdW-DF2_zero_point_change_to_the_top_eV": -0.15, "rev-vdW-DF2_prefactor_over_the_top_at_300_°C_per_s": "1.0e+12", "log10_rate_constant_per_s": {"rev-vdW-DF2": [4.7, 6.1, 7.0], "r²SCAN+rVV10": [3.9, 5.4, 6.4], "optB88-vdW": [3.6, 5.1, 6.2], "RPBE": [1.0, 3.0, 4.4], "range": [3.7, 3.1, 2.6], "range_without_RPBE": [1.1, 1.0, 0.8]}}, "backward": {"rev-vdW-DF2_zero_point_change_to_the_top_eV": 0.0, "rev-vdW-DF2_prefactor_over_the_top_at_300_°C_per_s": "1.8e+13", "log10_rate_constant_per_s": {"rev-vdW-DF2": [7.0, 8.2, 9.0], "r²SCAN+rVV10": [5.4, 6.8, 7.8], "optB88-vdW": [7.5, 8.5, 9.3], "RPBE": [8.7, 9.6, 10.2], "range": [3.3, 2.8, 2.4], "range_without_RPBE": [2.1, 1.7, 1.5]}}, "from_the_gas": {"about": "Of an ideal gas that is trapped at every collision, and then either leaves or takes this step, on 15 sites a nm².", "collisions_per_site_and_s_at_10_Pa": [8800.0, 8000.0, 7400.0], "log10_chance_per_collision": {"rev-vdW-DF2": [-4.4, -4.1, -3.9], "r²SCAN+rVV10": [-4.1, -3.8, -3.6], "optB88-vdW": [-4.4, -4.1, -3.8], "RPBE": [-18.4, -15.7, -13.7], "range": [14.3, 11.9, 10.1], "range_without_RPBE": [0.3, 0.3, 0.3]}}}, "in_rev-vdW-DF2": {"apart": {"cyclo[CH2CH2CH2CH2CH2CH2]*": "no bond to the slab", "cyclo[CH2CH2CH2CH2CH2CH]*": "C to 2 Co; H to 1 Co", "H*": "H to 3 Co"}, "along_the_path": {"before": {"eV_against_the_top_on_the_structures_mesh": -0.82, "parting_C16–H18_Å": 1.12, "bonded": "no bond to the slab"}, "top": {"eV_against_the_top_on_the_structures_mesh": 0.0, "parting_C16–H18_Å": 1.67, "bonded": "C to 1 Co; H to 1 Co"}, "after": {"eV_against_the_top_on_the_structures_mesh": -0.49, "parting_C16–H18_Å": 2.73, "bonded": "C to 2 Co; H to 1 Co; H to 3 Co"}}, "at_the_top": {"bonds_to_the_slab_Å": {"C16–Co(s)": [2.19], "H18–Co(s)": [1.57]}, "own_bonds_Å": {"C1–C4": 1.53, "C4–C7": 1.53, "C7–C10": 1.53, "C10–C13": 1.53, "C1–C16": 1.52, "C13–C16": 1.52}, "bader_charge_e": -0.21, "bader_charges_e": {"C1": 0.04, "C4": 0.03, "C7": 0.05, "C10": 0.03, "C13": 0.04, "C16": -0.14}, "work_function_eV": {"clean": 5.21, "with_it": 4.26}, "d_band_centre_of_the_bonded_atoms_when_clean_eV": -1.39, "moment_of_the_cell_μB": {"clean": 106.89, "with_it": 106.1}, "largest_move_of_a_slab_atom_Å": 0.15, "wavenumbers_cm-1": "819i 43 64 75 106 148 186 288 298 405 435 453 585 592 753 776 809 834 853 886 889 1002 1016 1022 1059 1079 1080 1109 1200 1235 1236 1256 1293 1303 1305 1331 1331 1394 1404 1410 1414 1436 1682 2769 2775 2855 2857 2882 2885 2895 2909 2959 2960 2962", "structure_Å": "C1 0.00 0.00 3.06; H2 0.50 0.24 4.02; H3 0.71 -0.64 2.50; C4 -1.29 -0.76 3.34; H5 -1.72 -1.12 2.37; H6 -1.08 -1.67 3.92; C7 -2.33 0.11 4.05; H8 -1.98 0.32 5.07; H9 -3.28 -0.44 4.15; C10 -2.57 1.44 3.32; H11 -3.27 2.08 3.89; H12 -3.09 1.23 2.35; C13 -1.27 2.18 3.04; H14 -1.46 3.11 2.48; H15 -0.82 2.50 4.01; C16 -0.24 1.32 2.33; H17 0.71 1.87 2.20; H18 -1.25 0.70 1.16; Co(s) -0.22 1.31 0.15"}}, "notes": ["In RPBE the reactant lies above the free molecule at this structure, so that method's rates here mean little.", "No barrier was sought between the gas and its adsorbed state."], "run_times": ["a search for a fragment's poses with the learned potential PET-MAD (82 atoms): 908 s on 16 vCPUs (Intel Xeon).", "a search for a step's saddles with the learned potential PET-MAD (82 atoms): 496 s on 16 vCPUs (AMD EPYC).", "rev-vdW-DF2 search for a saddle and its ends in our DFT code, with the learned potential PET-MAD choosing the steps, 2 runs (82 atoms): 1,055 to 1,468 s each on 16 vCPUs (AMD EPYC, Intel Xeon).", "rev-vdW-DF2 relaxation of a slab in our DFT code (64 atoms): 82 s on 16 vCPUs (Intel Xeon).", "rev-vdW-DF2 single point on a slab in our DFT code, with a search for lower electronic states, 3 runs (64 to 82 atoms): 125 to 431 s each on 16 vCPUs (AMD EPYC, Intel Xeon).", "r²SCAN+rVV10 single point on a slab in our DFT code, with a search for lower electronic states, 2 runs (64 to 82 atoms): 301 to 329 s each on 16 vCPUs (AMD EPYC).", "optB88-vdW single point on a slab in our DFT code, with a search for lower electronic states, 2 runs (64 to 82 atoms): 136 to 394 s each on 16 vCPUs (AMD EPYC, Intel Xeon).", "RPBE single point on a slab in our DFT code, with a search for lower electronic states, 2 runs (64 to 82 atoms): 103 to 222 s each on 16 vCPUs (AMD EPYC).", "searches for saddles and their ends with a learned potential, and not DFT (82 atoms): 19 s on one shared H100.", "rev-vdW-DF2 force constants of an adsorbate by finite differences in our DFT code, 3 runs (82 atoms): 794 to 2,240 s each on 16 vCPUs (AMD EPYC, Intel Xeon)."]}